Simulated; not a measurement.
{"property": "XPS core-level shifts at a defect", "host": "bulk 2H-WSe₂", "formula": "WSe2", "space_group": "P6_3/mmc", "defect": "Nb on a site of W", "symbol": "Nb_W(-1)", "charge": -1, "series": ["Core-level shifts of the host's atoms around a guest on a site of W in bulk 2H-WSe₂"], "method": "Every value is calculated by DFT, and not measured, in the plane-wave PAW program VASP 6.6.1. The cell has 120 sites, on the measured lattice (Schutte et al., Journal of Solid State Chemistry, 1987, doi:10.1016/0022-4596(87)90057-0), with one mean-value k-point, a cutoff of 320 eV and the PAW files Nb_sv, Se_GW and W_sv. The start is the lowest state of this charge in an earlier search of many sites, shapes and spins, in r²SCAN and HSE06. Its relaxation is in the meta-GGA r²SCAN, as a closed shell. That state's bonds, charges and core levels are used to choose at most three atoms, within 5.5 Å of the defect. On that structure, r²SCAN, the screened hybrid HSE06 and the GGA PBEsol give each one's binding energy as the difference of two total energies (ΔSCF), without and with a whole core hole. Its electron leaves the cell, the valence electrons relax, and the atoms and the other core electrons are held. The hole has no spin, and there is no spin–orbit coupling. Such an energy holds a constant of the PAW file, so only its shift is given, from a reference in the same supercell. Our own code aligns each cell with the perfect one by its far atoms' core levels, and takes out the potential of a charged defect's images, as Kumagai and Oba's point charges (Phys. Rev. B 89, 195205) in the crystal's calculated static permittivity. Bader charges are from critic2, with the smooth valence density summed in the whole density's basins, so they can differ from all-electron ones. The warm-ups start from neutral atoms' density, which in a charged cell draws a harmless warning from VASP's mixer (BRMIX).", "definitions": "A positive shift is to a higher binding energy. It's that between two peaks of one sample, with one Fermi level, in the limit of few defects. A defect that moves the Fermi level also moves all the peaks together, which isn't counted. A charged defect's own potential is counted, with no screening by free carriers or by a nearby defect of the other sign. The initial-state part is from the Kohn–Sham core level in the ground state, and the screening part is the rest, which is negative where the electrons screen the hole better than at the reference. The final state is the one that an SCF with a closed shell reached, and there are no satellites, widths or intensities. Few atoms lie beside a dilute defect, so a shift doesn't show that its peak could be seen. A small v is a vacancy.", "lab_check": "This method missed its lab check, whose mark was a mean miss of 25%. On 36 shifts of a host's atom with one or two known bonds changed, r²SCAN's mean miss was 0.63 eV, or 56% of the measured shifts' mean size (59% in HSE06 and 52% in PBEsol). Of the 34 that were measured at 0.3 eV or more, it gave 33 the right sign and 1 almost no shift, but it gave the smaller shift of Si–H in silicon the wrong sign. All are lines of O, C, Si, Ge or As, so no metal's line was checked, and none was measured at a lone defect in a bulk crystal. They are of the same bond at a surface, at an interface or in a film, where its strain, screening and charge differ. Our shift was too large in 13 of the 14 where our defect was charged (mostly O–H), and too small in 15 of the 22 where it was neutral. On 6 shifts between two forms of a guest, mostly in heavily doped or implanted samples, r²SCAN's mean miss was 2.55 eV (89%), with every sign right. Most of that miss is from two shifts in SiO₂ between forms of opposite charge, which it made about 2.5 times too large.", "known_error": "In our tests in r²SCAN, a cell about twice as large moved 35 shifts at 16 charged defects by a mean 0.02 eV (1.5% of their mean size) and at most 0.08, and 12 shifts at 6 neutral ones by a mean 0.04 eV (6%) and at most 0.15, at a deep defect in silicon. A cutoff of 600 eV with harder PAW files for the light elements moved 20 shifts by a mean 0.01 eV (0.7%). Like atoms' core levels in the perfect cells differ by up to 0.04 eV, and mostly by under 0.01, so a shift of under 0.1 eV means little. Searching 61 defects again, with three times the random moves, found a lower state at 7 of their 183 stable charges (4%).", "notes": ["A list of an atom's neighbours stops at twelve or fourteen, and may skip mere contacts, so more atoms can lie within its range of lengths.", "Nb's own line isn't given, as this defect is the reference for Nb's other forms in this crystal."], "lines": [{"line": "Se 3d", "atom": "Se7", "which": "the Se whose bonds the defect changes most, or one of several such, which is on or near a site of its own, 2.6 Å from the nearest part of the defect", "neighbours_in_r²SCAN": "2 W at 2.53 Å and 1 Nb at 2.56 Å", "Bader_charge_in_r²SCAN_e": -0.62, "against": "the line of Se in the perfect crystal", "shift_eV": {"r²SCAN": -0.65, "HSE06": -0.66, "PBEsol": -0.61}, "agreement_between_methods": "The three methods agree on the sign. They span 0.05 eV, or 8% of their mean size.", "parts_in_r²SCAN_eV": {"initial_state": -0.64, "screening": -0.01}, "alignment_and_images_included_in_r²SCAN_eV": -0.24, "reference_sites_in_r²SCAN": [{"neighbours": "3 W at 2.52 Å", "Bader_charge_e": -0.54}]}, {"line": "W 4f", "atom": "W8", "which": "of the W at and around the defect, the one with the largest initial-state shift, which is on or near a site of its own, 3.3 Å from the nearest part of the defect", "neighbours_in_r²SCAN": "6 Se at 2.52 to 2.53 Å", "Bader_charge_in_r²SCAN_e": 1.05, "against": "the line of W in the perfect crystal", "shift_eV": {"r²SCAN": -0.44, "HSE06": -0.46, "PBEsol": -0.42}, "agreement_between_methods": "The three methods agree on the sign. They span 0.04 eV, or 9% of their mean size.", "parts_in_r²SCAN_eV": {"initial_state": -0.44, "screening": 0.0}, "alignment_and_images_included_in_r²SCAN_eV": -0.22, "reference_sites_in_r²SCAN": [{"neighbours": "6 Se at 2.52 Å", "Bader_charge_e": 1.08}]}], "structure_in_r²SCAN": {"shape": "One Nb lies on a 6-fold site of W, with 6 Se at 2.56 Å and 6 W at 3.29 to 3.30 Å.", "largest_force_eV_per_Å": 0.01, "triplet_above_the_closed_shell_at_this_structure_and_k_point_eV": 1.31, "nearest_and_most_shifted_atoms": {"columns": "atom, x, y and z (Å from the defect's middle), Bader charge (e), and initial-state shift (eV; Se 3d and W 4f) from its own site in the perfect crystal, or for one of the defect's own atoms from its reference", "rows": ["Nb1 0.000 0.000 0.000 +1.42 –", "Se2 -0.001 -1.928 -1.686 -0.62 -0.64", "Se3 -1.670 0.964 1.687 -0.62 -0.64", "Se4 0.000 -1.929 1.687 -0.62 -0.64", "Se5 -1.671 0.964 -1.686 -0.62 -0.64", "Se6 1.671 0.965 -1.686 -0.62 -0.64", "Se7 1.672 0.965 1.686 -0.62 -0.64", "W8 -1.652 2.849 0.000 +1.05 -0.44", "W9 1.641 -2.856 0.000 +1.05 -0.44", "W10 3.295 0.005 0.000 +1.05 -0.44", "W11 -3.295 0.005 0.000 +1.05 -0.44", "W12 -1.643 -2.856 0.000 +1.05 -0.44", "W13 1.653 2.852 0.000 +1.06 -0.44", "Se14 -3.279 -1.893 1.665 -0.56 -0.35", "Se15 3.279 -1.894 -1.664 -0.56 -0.35", "Se16 -3.279 -1.893 -1.665 -0.55 -0.35"]}, "primitive_cell_Å": ["3.2820 0.0000 0.0000", "-1.6410 2.8423 0.0000", "0.0000 0.0000 12.9600"], "supercell_matrix": [[0, -4, 0], [1, 0, 1], [-5, -3, 0]], "nearest_image_Å": 13.1}, "run_times": ["r²SCAN relaxation in VASP, with core levels and a triplet's single point (120 atoms): 618 s on 16 vCPUs (Intel Xeon).", "r²SCAN relaxation of the perfect cell in VASP, with core levels (120 atoms): 341 s on 16 vCPUs (AMD EPYC).", "r²SCAN single point in VASP, and its Bader charges in critic2, 2 runs (120 atoms): 165 to 173 s each on 16 vCPUs (Intel Xeon).", "r²SCAN single points without a core hole and with each, in VASP, from a semilocal warm-up, 3 runs (120 atoms): 311 to 811 s each on 16 vCPUs (AMD EPYC).", "HSE06 single point without a core hole, in VASP, from a semilocal warm-up, 2 runs (120 atoms): 984 to 1,001 s each on 16 vCPUs (AMD EPYC, Intel Xeon).", "HSE06 single point with a core hole, in VASP, from a semilocal warm-up, 4 runs (120 atoms): 1,020 to 1,068 s each on 16 vCPUs (AMD EPYC, Intel Xeon).", "PBEsol single points without a core hole and with each, in VASP, from a semilocal warm-up, 3 runs (120 atoms): 219 to 283 s each on 16 vCPUs (AMD EPYC, Intel Xeon).", "PBEsol single point without a core hole, in VASP, from a semilocal warm-up (120 atoms): 109 s on 16 vCPUs (AMD EPYC)."]}